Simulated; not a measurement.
{"formula": "La2AgAu3", "space_group": "Imm2", "property": "electric field gradients and quadrupole couplings", "method": {"name": "r²SCAN", "program": "dft", "known_error": "These runs use's own PAW data, which differ from the ground state's."}, "notes": ["The gradients are for atoms at rest. Vzz is the tensor's principal value of largest size. A coupling is the size of eQVzz/h, for the isotope's tabulated quadrupole moment Q (Stone, IAEA, INDC(NDS)-0833, 2021). A site's number counts its element's sites in the structure's order.", "Spin–orbit coupling is left out, which can move the gradients at and beside Au. In our tests it moved some heavy elements' by next to nothing, and Bi's in Bi₂Se₃ by over half."], "caution": "Some of these results are doubtful; see the notes after them.", "values": {"sites": {"La1": {"Vzz_1e21_V_per_m2": 3.28, "asymmetry": 0.27, "isotope": "139La", "quadrupole_coupling_size_MHz": 16.3, "highest_NQR_line_MHz": 3.48}, "La2": {"Vzz_1e21_V_per_m2": 3.72, "asymmetry": 0.08, "isotope": "139La", "quadrupole_coupling_size_MHz": 18.5, "highest_NQR_line_MHz": 3.97}, "Ag": {"Vzz_1e21_V_per_m2": 12.6, "asymmetry": 0.94}, "Au1": {"Vzz_1e21_V_per_m2": -30.7, "asymmetry": 0.97, "isotope": "197Au", "quadrupole_coupling_size_MHz": 407, "highest_NQR_line_MHz": 233}, "Au2": {"Vzz_1e21_V_per_m2": -32.0, "asymmetry": 0.88, "Vzz_axis": "along c (towards a neighbouring Au)", "isotope": "197Au", "quadrupole_coupling_size_MHz": 423, "highest_NQR_line_MHz": 238}, "Au3": {"Vzz_1e21_V_per_m2": -30.4, "asymmetry": 0.82, "Vzz_axis": "along c (towards a neighbouring Au)", "isotope": "197Au", "quadrupole_coupling_size_MHz": 402, "highest_NQR_line_MHz": 223}}}, "structure": {"cell": {"a": 4.119, "b": 4.114, "c": 17.981}, "sites": [["La", "2a", 0, 0, 0], ["La", "2b", 0, 0.5, 0.2437], ["Ag", "2a", 0, 0, 0.4161], ["Au", "2a", 0, 0, 0.568], ["Au", "2b", 0, 0.5, 0.6677], ["Au", "2b", 0, 0.5, 0.8206]], "relaxed_in": "r²SCAN", "starting_structure": "a calculated one from the Alexandria database"}, "ground_state": {"method": "r²SCAN", "program": "dft", "energy_above_hull_meV_per_atom": 51, "magnetic_order": "none"}, "notes_on_the_results": {"notes": ["By Löwdin's projections in the DFT code, Au1's d orbitals hold 9.62 electrons, and dxy + dx²−y² − (dxz + dyz)/2 − dz² is −0.01, with z along the axis of Vzz; Au2's d orbitals hold 9.65 electrons, and dxy + dx²−y² − (dxz + dyz)/2 − dz² is 0.00, with z along the axis of Vzz; Au3's d orbitals hold 9.66 electrons, and dxy + dx²−y² − (dxz + dyz)/2 − dz² is 0.00, with z along the axis of Vzz. These counts move charge from anions to cations, so they compare only between sites with like neighbours, and to about 0.03 electron. A positive imbalance makes Vzz more positive, but uneven p orbitals, which aren't counted, often outweigh it.", "The gradient at Au1, Au2 and Au3 is less sure than the known error says. Those of linear gold(I) were 11 to 38% too small, and those of square-planar gold(III) up to 1.9 mm/s off, most of all where the measured one is near zero.", "At La1, La2 and Ag, a coarser mesh of k-points may change the gradient by up to a quarter, or by 0.04 × 10²¹ V/m² where it is small.", "Where the asymmetry is near 1, Vzz's sign and axis say little.", "The remaining notes are on the crystal's structure and ground state.", "Another structure of this formula, one from OQMD in space group Fmmm, lies 43 meV per atom below the crystal."]}, "run_times": {"this_property": ["r²SCAN single point with electric field gradients (6 atoms, 2,700 k-points): 2.6 min on 4 vCPUs (Intel Xeon).", "r²SCAN single point with electric field gradients on a coarser k-mesh as a check (6 atoms, 1,280 k-points): 54 s on 4 vCPUs (Intel Xeon).", "r²SCAN single point (6 atoms, 576 k-points): 58 s on 4 vCPUs (Intel Xeon).", "Together these used 18 vCPU-minutes."]}}